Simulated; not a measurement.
{"material": "amorphous SiO₂/largely crystalline HfO₂ with an oxide layer of 75% Ga and 25% Ba", "family": "dipole layers between amorphous silica and largely crystalline hafnia", "design": {"dopant": "Ga", "codopant": "Ba", "share": 25}, "added_cations_1e14_per_cm2": {"Ba": 1.81, "Ga": 5.44}, "method": "Learned potentials made this structure. NEP89 quenched the two films, and PET-MAD relaxed them, and then, with every mass set to 25 u, melted the middle of the stack at 5000 K, held it at 3200 K for 4.5 ps, cooled it to 1400 K in 9 ps and then to 100 K, and relaxed it. r²SCAN at 500 eV (PAW, Γ point, dipole correction) then relaxed it for up to 12 steps, towards 0.12 eV/Å. Atoms tagged 0 stayed where the potentials put them, and those tagged 2 moved as one body. The undoped stacks' and crystalline oxides' values were calculated beforehand in the DFT code, with the same PAW files. A threshold shift is the vacuum step of a blank, which is the same stack with a layer of HfO₂, less this stack's.", "check_against_measurements": "This method missed its check: for six elements, differences between mean shifts were 0.32 V off, where 0.25 was allowed and predicting no change gives 0.44. That supports a large change's direction, and not its size. The other quantities are unchecked. No measured shift was compared for Ba. No measured shift was compared for Ga.", "limits": "There is no silicon channel, gate metal or fixed charge, and the layer was put at the interface by hand. The potentials have no explicit long-range electrostatics. PET-MAD's energies favour large dipoles more than r²SCAN's do, so it probably exaggerates differences between layers. The slab's free faces can set its gap. The melt's height is fixed by an assumed volume for each oxide, which the added thickness mostly repeats.", "note": "This is one small glass. Its step scatters from glass to glass by 0.6 to 1.2 V, depending on the layer, so only the mean of many is a prediction. A state's shares are as the DFT code divides it among the atoms, and another division would give other shares.", "zero_of_the_shifts": "The blank only adds HfO₂ to HfO₂, which should shift nothing, yet its vacuum step lies 0.26 ± 0.05 V from that of the stack with no layer, for an unknown cause. So the zero of these shifts is unsure by about that much, and those from the blank were mostly more negative than the measured ones.", "threshold_shift_of_all_cells_V": {"mean": -0.39, "standard_error": 0.079, "cells": 128, "mean_from_the_stack_with_no_layer": -0.126}, "r2SCAN": {"vacuum_step_hafnia_less_silica_eV": -1.152, "slab_gap_eV": 4.108, "highest_filled_state_shares": {"O": 0.95, "Si": 0.01, "Hf": 0.01, "Ga": 0.02, "Ba": 0.0}, "lowest_empty_state_shares": {"O": 0.46, "Si": 0.02, "Hf": 0.43, "Ga": 0.08, "Ba": 0.01}, "threshold_shift_V": 0.135, "largest_force_left_eV_per_angstrom": 0.109, "dopants": {"Ba": {"effective_coordination_number": 6.58, "oxygen_bond_angstrom": 2.843, "share_of_its_oxygens_on_Si": 0.73, "share_of_its_oxygens_on_Hf": 0.2}, "Ga": {"effective_coordination_number": 3.91, "oxygen_bond_angstrom": 1.85, "share_of_its_oxygens_on_Si": 0.65, "share_of_its_oxygens_on_Hf": 0.35}}, "Si_O_Si_bridges": 40, "oxygens_on_one_Si": 16, "O_O_bonds": 0}, "structure_from_the_learned_potentials": {"cell_angstrom": [10.5, 10.5, 29.0], "elements": "O Si O O O Si Si Si Si O O Si O O O O Si O O O O O O Si O Si O O O O O Si O O O O Si O O Si O O Si O Si Si O O O Si Si Si Si O Si Si O Si O O O Si Si O O O O O O O O O O Hf O O O Hf Hf Hf O O O Hf O O O O Hf Hf Hf Hf O Hf Hf O O O O O Hf Hf O O O Hf Hf Hf O O O O O O O Hf O O O O O O O Hf O O Hf Hf Hf O O Hf O O O O Hf O O O O O O Hf Ga O O O Ga Ga O O O Ga Ba Ga Ba Ga O O O O O", "tags": "1001110111111100000110001101011101111010101110000101000111010000011100012222111221212111111121221122212122212222111211122112121221112211221122121111111111111111111", "positions_angstrom": [[4.803, 9.972, 12.75], [4.524, 10.298, 5.909], [1.972, 4.996, 6.455], [3.32, 10.306, 10.036], [0.141, 7.557, 13.348], [2.209, 10.307, 11.215], [3.104, 3.962, 7.026], [6.887, 8.985, 15.554], [3.923, 0.716, 13.319], [7.134, 6.823, 9.304], [1.794, 6.714, 15.187], [7.711, 1.464, 16.028], [2.085, 9.053, 12.266], [9.405, 6.291, 10.217], [4.598, 0.019, 7.547], [3.506, 0.895, 5.246], [0.924, 6.164, 6.92], [7.426, 4.479, 6.302], [9.435, 8.549, 8.619], [10.265, 2.744, 13.796], [9.977, 2.445, 11.075], [1.912, 10.171, 6.851], [0.801, 6.593, 8.49], [9.848, 1.529, 6.254], [5.395, 9.261, 16.227], [5.432, 8.477, 13.035], [3.828, 8.836, 5.685], [7.179, 2.526, 11.977], [4.62, 3.964, 6.358], [0.824, 0.229, 10.531], [4.713, 6.278, 9.79], [10.274, 7.401, 9.443], [3.237, 8.404, 8.204], [4.933, 3.841, 10.769], [5.921, 7.75, 11.66], [0.631, 7.991, 10.66], [1.22, 7.65, 12.123], [7.57, 10.186, 7.502], [6.747, 8.742, 13.972], [2.565, 8.672, 6.729], [9.369, 0.437, 12.458], [9.697, 3.078, 6.66], [6.334, 3.885, 11.762], [2.173, 6.35, 12.25], [5.826, 7.441, 10.065], [2.15, 1.126, 6.129], [9.974, 0.565, 7.567], [9.91, 5.659, 6.536], [6.497, 2.114, 6.89], [4.744, 4.714, 9.385], [7.138, 0.727, 6.319], [9.859, 0.826, 10.945], [8.919, 4.444, 7.008], [8.658, 4.427, 8.627], [4.135, 9.626, 8.832], [8.077, 5.53, 9.716], [5.446, 8.87, 9.408], [0.208, 6.814, 14.885], [6.092, 4.233, 8.504], [9.89, 7.929, 15.744], [2.488, 2.455, 7.025], [8.942, 10.105, 8.385], [6.124, 3.7, 6.961], [1.508, 7.546, 6.246], [8.492, 1.073, 5.474], [7.34, 4.885, 10.97], [8.795, 0.263, 9.848], [7.067, 2.072, 14.715], [3.309, 4.565, 8.491], [6.03, 0.002, 5.373], [0.724, 1.404, 5.396], [2.647, 0.977, 12.262], [3.618, 2.811, 21.936], [5.368, 3.928, 22.217], [0.122, 5.338, 21.735], [5.362, 5.299, 23.686], [1.891, 6.723, 19.856], [7.197, 0.184, 19.677], [7.138, 5.419, 19.653], [7.121, 1.345, 23.327], [7.119, 0.088, 21.745], [7.017, 1.62, 17.523], [1.867, 0.048, 23.699], [5.341, 2.963, 18.198], [7.116, 8.062, 21.928], [5.327, 9.434, 20.082], [1.858, 9.471, 19.953], [0.3, 6.959, 17.991], [1.816, 8.268, 18.258], [3.632, 0.513, 19.663], [0.128, 5.649, 19.562], [1.749, 2.918, 18.441], [3.607, 5.339, 21.736], [8.932, 2.95, 18.372], [8.872, 3.926, 22.22], [8.865, 5.301, 23.687], [1.861, 1.484, 19.948], [5.246, 4.192, 19.944], [8.874, 0.049, 23.697], [5.369, 0.049, 23.7], [5.366, 9.179, 22.227], [3.606, 5.716, 19.498], [3.615, 0.087, 21.743], [3.541, 1.944, 18.119], [0.121, 2.812, 21.938], [3.612, 6.59, 23.321], [1.869, 3.929, 22.224], [0.066, 0.266, 19.633], [0.12, 0.089, 21.739], [0.115, 8.063, 21.931], [5.372, 2.492, 23.747], [1.861, 7.742, 23.75], [8.895, 4.232, 20.113], [5.604, 6.705, 19.418], [4.946, 3.311, 16.116], [3.62, 1.342, 23.327], [7.158, 4.118, 18.126], [8.634, 6.654, 19.134], [7.265, 9.244, 18.321], [1.871, 2.491, 23.754], [5.366, 7.739, 23.749], [3.62, 7.252, 18.064], [3.437, 4.475, 17.877], [7.114, 6.592, 23.316], [0.008, 4.246, 18.121], [7.111, 5.338, 21.731], [5.375, 8.41, 18.3], [8.867, 9.18, 22.223], [0.121, 1.34, 23.327], [0.139, 1.72, 18.193], [3.282, 4.595, 14.273], [9.046, 8.05, 17.632], [7.123, 2.813, 21.933], [8.862, 7.742, 23.748], [3.828, 9.815, 18.066], [1.85, 4.226, 20.021], [1.864, 9.18, 22.224], [3.614, 8.062, 21.937], [5.513, 1.475, 19.635], [1.579, 3.177, 16.232], [1.865, 5.3, 23.698], [8.87, 2.492, 23.754], [8.913, 9.53, 20.211], [0.114, 6.594, 23.321], [10.425, 3.601, 15.401], [10.048, 5.339, 15.018], [8.719, 1.512, 19.739], [5.977, 4.506, 13.206], [3.084, 6.37, 13.927], [8.847, 2.293, 12.678], [4.377, 7.613, 13.882], [9.076, 2.41, 16.287], [4.554, 2.162, 13.306], [5.614, 3.166, 14.381], [0.288, 10.267, 14.761], [3.21, 4.054, 15.993], [1.81, 3.583, 12.132], [3.61, 9.797, 16.132], [7.362, 7.713, 16.427], [1.992, 9.104, 16.423], [3.247, 0.398, 14.757], [10.404, 9.504, 18.058], [7.92, 10.324, 15.773]]}, "structure_after_r2SCAN": {"cell_angstrom": [10.5, 10.5, 29.0], "elements": "O Si O O O Si Si Si Si O O Si O O O O Si O O O O O O Si O Si O O O O O Si O O O O Si O O Si O O Si O Si Si O O O Si Si Si Si O Si Si O Si O O O Si Si O O O O O O O O O O Hf O O O Hf Hf Hf O O O Hf O O O O Hf Hf Hf Hf O Hf Hf O O O O O Hf Hf O O O Hf Hf Hf O O O O O O O Hf O O O O O O O Hf O O Hf Hf Hf O O Hf O O O O Hf O O O O O O Hf Ga O O O Ga Ga O O O Ga Ba Ga Ba Ga O O O O O", "tags": "1001110111111100000110001101011101111010101110000101000111010000011100012222111221212111111121221122212122212222111211122112121221112211221122121111111111111111111", "positions_angstrom": [[4.789, 10.194, 12.648], [4.524, 10.298, 5.909], [1.972, 4.996, 6.455], [3.323, 10.341, 10.003], [0.077, 7.729, 13.274], [2.172, 10.444, 11.13], [3.104, 3.962, 7.026], [6.838, 9.245, 15.468], [3.885, 0.942, 13.181], [7.143, 6.852, 9.335], [1.664, 6.812, 15.14], [7.616, 1.674, 15.972], [2.0, 9.254, 12.238], [9.429, 6.308, 10.214], [4.598, 0.019, 7.547], [3.506, 0.895, 5.246], [0.924, 6.164, 6.92], [7.426, 4.479, 6.302], [9.435, 8.549, 8.619], [10.272, 3.037, 13.634], [9.978, 2.562, 10.872], [1.912, 10.171, 6.851], [0.801, 6.593, 8.49], [9.848, 1.529, 6.254], [5.355, 9.612, 16.092], [5.388, 8.691, 12.986], [3.828, 8.836, 5.685], [7.189, 2.582, 11.984], [4.62, 3.964, 6.358], [0.817, 0.325, 10.378], [4.723, 6.296, 9.783], [10.283, 7.422, 9.432], [3.237, 8.404, 8.204], [4.94, 3.882, 10.765], [5.839, 7.841, 11.666], [0.633, 8.082, 10.607], [1.186, 7.827, 12.092], [7.57, 10.186, 7.502], [6.725, 8.972, 13.888], [2.565, 8.672, 6.729], [9.461, 0.628, 12.382], [9.697, 3.078, 6.66], [6.343, 3.941, 11.753], [2.188, 6.573, 12.226], [5.822, 7.47, 10.076], [2.15, 1.126, 6.129], [9.974, 0.565, 7.567], [9.91, 5.659, 6.536], [6.497, 2.114, 6.89], [4.753, 4.732, 9.372], [7.138, 0.727, 6.319], [9.876, 0.937, 10.833], [8.919, 4.444, 7.008], [8.658, 4.427, 8.627], [4.135, 9.626, 8.832], [8.098, 5.554, 9.708], [5.453, 8.883, 9.387], [0.081, 7.022, 14.82], [6.092, 4.233, 8.504], [9.775, 8.185, 15.632], [2.488, 2.455, 7.025], [8.942, 10.105, 8.385], [6.124, 3.7, 6.961], [1.508, 7.546, 6.246], [8.492, 1.073, 5.474], [7.37, 4.904, 10.953], [8.77, 0.283, 9.832], [6.754, 2.12, 14.74], [3.309, 4.565, 8.491], [6.03, 0.002, 5.373], [0.724, 1.404, 5.396], [2.626, 1.162, 12.103], [3.529, 3.204, 21.771], [5.279, 4.32, 22.052], [0.032, 5.73, 21.57], [5.272, 5.691, 23.521], [1.808, 7.093, 19.692], [7.114, 0.572, 19.506], [7.056, 5.767, 19.486], [7.032, 1.737, 23.161], [7.029, 0.48, 21.58], [6.997, 1.867, 17.498], [1.778, 0.441, 23.533], [5.255, 3.297, 18.102], [7.026, 8.454, 21.762], [5.225, 9.8, 19.914], [1.79, 9.839, 19.796], [0.198, 7.32, 17.868], [1.736, 8.605, 18.107], [3.525, 0.853, 19.496], [0.039, 5.998, 19.405], [1.652, 3.271, 18.306], [3.517, 5.731, 21.57], [8.849, 3.287, 18.232], [8.782, 4.319, 22.055], [8.776, 5.694, 23.522], [1.754, 1.848, 19.8], [5.155, 4.56, 19.795], [8.784, 0.441, 23.532], [5.279, 0.442, 23.535], [5.276, 9.572, 22.062], [3.519, 6.082, 19.348], [3.526, 0.48, 21.578], [3.447, 2.295, 18.001], [0.031, 3.204, 21.772], [3.522, 6.982, 23.156], [1.779, 4.321, 22.058], [-0.014, 0.625, 19.466], [0.031, 0.482, 21.574], [0.025, 8.456, 21.765], [5.283, 2.884, 23.581], [1.771, 8.134, 23.585], [8.808, 4.589, 19.949], [5.532, 7.056, 19.266], [4.834, 3.599, 16.059], [3.53, 1.735, 23.161], [7.064, 4.429, 17.981], [8.544, 7.007, 19.004], [7.179, 9.594, 18.198], [1.782, 2.884, 23.589], [5.277, 8.132, 23.583], [3.553, 7.592, 17.918], [3.302, 4.831, 17.75], [7.024, 6.984, 23.151], [-0.084, 4.591, 17.967], [7.022, 5.73, 21.566], [5.3, 8.752, 18.158], [8.777, 9.572, 22.058], [0.031, 1.733, 23.162], [0.042, 2.066, 18.02], [3.342, 4.872, 14.191], [8.956, 8.421, 17.532], [7.033, 3.205, 21.768], [8.772, 8.134, 23.582], [3.718, 10.151, 17.886], [1.75, 4.598, 19.875], [1.775, 9.572, 22.059], [3.524, 8.455, 21.771], [5.408, 1.833, 19.524], [1.488, 3.48, 16.09], [1.776, 5.692, 23.532], [8.78, 2.885, 23.588], [8.845, 9.881, 20.022], [0.025, 6.986, 23.155], [10.325, 3.866, 15.261], [9.846, 5.587, 14.962], [8.663, 1.881, 19.633], [6.021, 4.647, 13.16], [3.03, 6.643, 13.917], [8.937, 2.501, 12.485], [4.304, 7.918, 13.896], [8.935, 2.7, 16.113], [4.444, 2.427, 13.168], [5.481, 3.386, 14.344], [0.233, 10.509, 14.685], [3.113, 4.368, 15.907], [1.98, 3.785, 12.076], [3.552, 10.042, 15.964], [7.237, 7.976, 16.381], [1.961, 9.278, 16.203], [3.184, 0.656, 14.608], [10.378, 9.866, 17.867], [7.92, 10.537, 15.732]]}, "run_times": ["melt and quench of 2 cells with the learned potential PET-MAD, 64 runs (163 atoms): 2,168 to 7,586 s each on 4 vCPUs (AMD EPYC, Intel Xeon).", "r²SCAN relaxation, 128 runs (163 atoms): 116 to 710 s each on 16 vCPUs (AMD EPYC, Intel Xeon).", "HSE06 single point, 4 runs (163 atoms): 454 to 679 s each on 16 vCPUs (AMD EPYC)."]}